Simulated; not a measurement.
{"material": "amorphous Al₆₈Si₃₂ oxide", "nominal_atomic_percent": {"Al": 25.56, "O": 62.41, "Si": 12.03}, "how_its_cells_were_made": "The learned potential PET-MAD-S 1.6 cooled 6 melts of about 100 atoms (starting temperature 3700 to 4400 K) at 81 to 96 K/ps, with its pressure corrected to DFT's, to 45% of their starting temperature, and then to 300 K in a few ps. VASP, in r²SCAN+rVV10 without spin, then relaxed each glass's atoms and volume at 0 K. Springs kept the hot anions from pairing. So fast a quench leaves more disorder than a real glass has, and the composition may really crystallise or unmix.", "cell": "Number 5 of 6. One cell's values scatter about the glass's.", "atoms_in_the_cell": {"Al": 26, "O": 63, "Si": 12}, "structure": {"method": "A learned potential's quench, last relaxed in r²SCAN+rVV10 by our DFT code.", "cubic_cell_side_angstrom": 10.621, "positions_angstrom": {"Al": [[4.58, 8.67, 5.12], [3.56, 2.02, 9.26], [7.61, 4.25, 4.61], [3.24, 9.42, 9.97], [3.38, 0.99, 1.6], [6.52, 6.8, 5.47], [9.54, 2.77, 2.57], [10.29, 8.58, 3.33], [6.83, 9.57, 6.88], [3.76, 10.6, 7.17], [9.43, 8.05, 6.36], [7.42, 1.8, 5.77], [3.48, 6.12, 1.54], [3.75, 5.96, 6.93], [2.41, 9.16, 2.58], [6.78, 1.15, 9.44], [0.92, 8.02, 0.59], [7.76, 0.2, 1.66], [4.27, 3.61, 1.3], [0.4, 9.32, 8.53], [0.82, 5.51, 5.63], [8.55, 7.62, 1.47], [2.8, 4.52, 4.21], [7.6, 9.53, 4.14], [6.3, 9.24, 9.95], [10.27, 5.3, 2.91]], "O": [[6.88, 2.59, 4.15], [5.85, 4.26, 1.74], [10.43, 0.02, 9.41], [4.98, 6.73, 2.13], [3.15, 0.21, 8.85], [3.66, 5.04, 0.09], [2.73, 6.13, 8.37], [5.27, 1.89, 9.32], [1.21, 8.66, 4.24], [0.18, 2.5, 10.09], [1.06, 5.18, 3.88], [0.61, 9.18, 1.9], [8.15, 6.28, 8.88], [7.51, 6.3, 1.52], [3.25, 2.3, 0.46], [4.81, 4.76, 7.55], [9.56, 8.31, 8.31], [6.69, 5.68, 3.92], [7.6, 7.95, 6.61], [6.88, 10.16, 8.51], [3.72, 9.05, 3.69], [9.91, 7.42, 0.13], [1.1, 5.06, 10.15], [0.02, 3.97, 1.68], [2.59, 5.66, 5.65], [0.61, 3.86, 6.13], [7.04, 5.05, 6.19], [3.52, 1.67, 6.79], [7.58, 0.07, 5.68], [2.43, 2.63, 4.49], [9.2, 8.89, 4.7], [2.86, 9.28, 6.33], [2.29, 7.39, 1.5], [8.42, 9.23, 2.32], [4.76, 1.22, 4.66], [2.7, 3.44, 8.77], [10.29, 1.8, 7.55], [4.74, 8.64, 9.7], [6.26, 2.55, 6.79], [10.59, 1.93, 3.62], [6.71, 0.23, 3.14], [0.35, 9.18, 6.74], [7.71, 8.3, 10.43], [8.37, 1.76, 9.31], [1.6, 8.65, 9.68], [4.35, 3.86, 5.01], [1.28, 0.46, 5.29], [10.16, 6.57, 5.94], [5.16, 9.79, 6.49], [6.97, 4.06, 8.75], [3.26, 4.59, 2.5], [4.84, 1.91, 2.22], [3.21, 9.97, 1.02], [9.83, 6.98, 2.66], [9.09, 4.47, 10.45], [6.66, 0.07, 0.32], [8.72, 2.97, 5.77], [6.33, 8.38, 4.49], [2.2, 0.63, 2.86], [8.95, 4.25, 3.45], [9.49, 4.26, 7.95], [4.82, 7.08, 6.02], [8.61, 1.66, 1.7]], "Si": [[6.2, 4.09, 7.32], [6.23, 5.74, 2.28], [2.61, 4.9, 9.41], [5.79, 1.56, 3.47], [3.87, 2.39, 5.4], [0.0, 3.99, 0.04], [1.45, 9.52, 5.59], [9.94, 1.51, 9.12], [8.39, 4.7, 9.02], [8.82, 7.55, 9.51], [9.98, 3.21, 6.82], [1.4, 1.43, 4.02]]}}, "density": {"method": "The volume that VASP's r²SCAN+rVV10 gave after the learned potential's quench.", "known_error": "It was 4% from the measured density (root mean square) in 45 oxide glasses and dense films.", "g_per_cm3": 2.84}, "thermal_conductivity": {"method": "Calculated by the harmonic theory of Allen and Feldman, in r²SCAN+rVV10 without spin, by our plane-wave PAW DFT code. That relaxed the cell's atoms again at its volume, to 0.003 eV/Å, and found its force constants by perturbation theory, at 500 eV and Γ. They were interpolated to 4×4×4 wavevectors, with the long-ranged forces of the Born charges. A mode's diffusivity sums its couplings to the others by the heat flux, and we gave that sum's delta function a Gaussian's standard deviation of 1.5 meV, which is four spacings of the lower half of the modes. The modes have Bose–Einstein statistics, and the structure is frozen at every temperature. Anharmonicity, the long free paths of sound waves, any electrons' heat and a film's interfaces are left out.", "known_error": "It usually reads low, and it failed its check on films. For about 55 bulk oxide glasses at room temperature, it gave a median 0.8 of the measured value, and 0.65 to 1.1 for eight in ten. About a quarter of those were measured as diffusivities, which we multiplied by our own heat capacities. For 19 oxide and nitride films the median was 0.8 too, but that range was 0.5 to 1.6, and it predicted the changes between one laboratory's films no better than assuming none. In–Zn and In–Ga–Zn oxides read 0.45 to 0.75, and no oxide of Hf or Zr could be checked. Other temperatures are nearly unchecked, and the cold values can be much lower still, as Si₃N₄'s was at 100 K.", "at_300_k_w_per_m_k": 1.18, "along_x_y_and_z_at_300_k_w_per_m_k": [1.21, 1.07, 1.26], "by_temperature_w_per_m_k": {"100 K": 0.491, "150 K": 0.749, "200 K": 0.94, "250 K": 1.08, "300 K": 1.18, "400 K": 1.31, "500 K": 1.39, "600 K": 1.44}}, "dielectric_response": {"method": "Perturbation theory in r²SCAN+rVV10 by our DFT code, on a shifted 2×2×2 mesh, with the ions' part from the harmonic modes at Γ. One soft mode can dominate that part in a cell.", "known_error": "These weren't themselves checked against measurements. In 356 oxide cells both constants were a median 2% above those of a method in VASP, whose static constant erred by about 25% against measured oxides. That one was 1.6 to 1.8 times too high for five of nine films with much La or Zr, and only 0.4 to 0.6 of the four highest measured constants, those of Nb₂O₅, SrTa₂O₆, LaLuO₃ and a bismuth borate.", "electronic_dielectric_constant": 2.6, "static_dielectric_constant": 6.65, "mean_born_charges_e": {"Al": 2.73, "O": -1.73, "Si": 3.18}}, "run_times": ["r²SCAN+rVV10 relaxation, perturbation theory with a field and Allen–Feldman sums in our DFT code (101 atoms): 339 s on 16 vCPUs (AMD EPYC)."]}